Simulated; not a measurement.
{"formula": "SrTe2", "space_group": "Pnma", "property": "effective masses", "method": {"name": "r²SCAN+rVV10 without spin–orbit coupling or phonons, as the bare bands' conductivity masses, averaged over each edge's carriers at 300 K", "program": "The DFT code and BoltzTraP2 26.3.1", "known_error": "In our tests against HSE06 with spin–orbit coupling, r²SCAN's mean masses were 8% off for the electrons of 12 semiconductors and 13% off for the holes of nine, which were mostly too light."}, "notes": ["A carrier's mass is the harmonic mean over directions.", "The distance to the next band is the least at one k-point, among the states within 0.1 eV of the edge.", "Spin–orbit coupling on its heavy atoms can change the masses markedly.", "Coordinates of k are in the reciprocal axes of the conventional cell.", "The remaining notes are on the crystal's structure and ground state.", "Without spin–orbit coupling, a narrow gap in r²SCAN+rVV10 of a compound of Sb, Te, Hg or Tl can be too wide as well as too narrow.", "With spin–orbit coupling a gap in r²SCAN+rVV10 is usually too narrow, so it needn't be nearer the real one than the gap without."], "values": {"electron_mass_mₑ": 0.46, "electron_masses_by_direction_mₑ": {"along b": 0.25, "along a": 0.48, "along c": 2.2}, "electron_density_of_states_mass_mₑ": 1.1, "effective_density_of_conduction_states_at_300_K_per_cm3": 2.8e+19, "conduction_bottom_at": "near k = (0.33, 0, 0)", "distance_to_the_next_conduction_band_eV": 0.0, "hole_mass_mₑ": 0.45, "hole_masses_by_direction_mₑ": {"along b": 0.22, "along a": 0.95, "along c": 1.1}, "hole_density_of_states_mass_mₑ": 1.3, "effective_density_of_valence_states_at_300_K_per_cm3": 3.8e+19, "valence_top_at": "near k = (0.01, 0.14, 0)", "distance_to_the_next_valence_band_eV": 0.24}, "structure": {"cell": {"a": 8.038, "b": 4.42, "c": 11.132}, "sites": [["Sr", "4c", 0.1926, 0.25, 0.1495], ["Te", "4c", 0.1084, 0.25, 0.4541], ["Te", "4c", 0.12, 0.25, 0.8396]], "relaxed_in": "r²SCAN+rVV10", "starting_structure": "a calculated one from the Alexandria database"}, "ground_state": {"method": "r²SCAN+rVV10", "program": "dft", "energy_above_hull_meV_per_atom": 33, "magnetic_order": "none"}, "notes_on_the_results": {"notes": ["The remaining notes are on the crystal's structure and ground state.", "Another structure of this formula, one built by analogy with a form of BaTe₂, in space group I4/mcm, lies 20 meV per atom below the crystal."]}, "run_times": {"this_property": ["r²SCAN+rVV10 single point with band energies, 6 runs (12 atoms, 60 k-points): from 9 s (bands at 36 k-points) to 27 s (bands at 320 k-points) on 16 vCPUs (AMD EPYC), summing to 2.0 min.", "r²SCAN+rVV10 single point with band energies (12 atoms, 60 k-points, bands at 1 k-point): 13 s on 4 vCPUs (AMD EPYC).", "BoltzTraP2, band interpolation and Boltzmann transport (12 atoms, 8 bands, 667 irreducible k-points): 16 s on 4 vCPUs (AMD EPYC).", "Together these used 33 vCPU-minutes."]}}